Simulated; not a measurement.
{"formula": "Th2OsZn", "space_group": "P2_1/m", "property": "orbital make-up of the electronic states", "method": {"name": "r²SCAN, with Löwdin's projections of the states", "program": "our DFT code", "known_error": "In our tests on 61 crystals, our DFT code and VASP agreed within 0.05 eV on a centre and 1 point on a share nine times in ten, but another choice of orbitals often changes a share by 10 to 60% of itself, and typically moves a centre by 0.1 eV, or by 0.3 for an early metal's d and 0.7 for a metal's p."}, "notes": ["Our DFT code projects the states on free atoms' orbitals, made orthogonal by Löwdin's method, and our own script averages over energy, so counts and shares are approximate.", "A shell's centre is the mean energy of the middle 80% of its filled states, over all its element's atoms, and its marks are the means around their 10% and 90% points. Its count includes its share of the bonds, so a formally empty shell has one too.", "In our tests against measurement (in arXiv:1505.05245 and arXiv:2007.11150), r²SCAN put the d states of Zn and Cd 1.6 to 3.2 eV too high.", "Energies are from the Fermi level, and states are counted down to −12 eV, or −17 for Th 6d and Zn 3d. A shell may have gaps between its marks, so its centre is a mean and needn't be a level. Weight in a distant band can pull a mark far out, and the centre too.", "Densities of states are of both spins, and are converged to about 5%, except beside narrow peaks and in dips. Those at the Fermi level are averaged over about 0.1 eV, so beside a steep edge they take in its tail.", "The rest of the states lies in shells that aren't named, such as most elements' outer s, or in no orbital, as between the atoms. Most metals' empty p shells aren't projected on, so their neighbours' counts and shares take in part of that weight.", "The d shell of Th is wide enough to take in part of the neighbours' states, so its weight in the filled states and at the Fermi level can be too high.", "The f shell of Th is empty in the free atom, so its count is mixed in from other states, and its weight in the filled states and at the Fermi level depends much on the projection.", "These states are calculated without spin–orbit coupling, which would split Os 5d, Th 5f and Th 6d."], "structure": {"cell": {"a": 6.067, "b": 4.276, "c": 8.058, "beta": 110.7}, "sites": [["Th", "2e", 0.2229, 0.25, 0.4486], ["Th", "2e", 0.2251, 0.25, 0.9171], ["Os", "2e", 0.6831, 0.25, 0.2861], ["Zn", "2e", 0.6505, 0.25, 0.7884]], "relaxed_in": "r²SCAN", "starting_structure": "a calculated one from the Open Quantum Materials Database"}, "values": {"filled_shells": {"Th 6d": {"electrons_per_atom": 3.0, "centre_eV": -2.19, "lower_mark_eV": -4.6, "upper_mark_eV": -0.4}, "Th 5f": {"electrons_per_atom": 0.5, "centre_eV": -1.68, "lower_mark_eV": -3.5, "upper_mark_eV": -0.3}, "Os 5d": {"electrons_per_atom": 7.0, "centre_eV": -2.3, "lower_mark_eV": -3.4, "upper_mark_eV": -1.3}, "Zn 3d": {"electrons_per_atom": 9.9, "centre_eV": -7.48, "lower_mark_eV": -7.5, "upper_mark_eV": -7.4}}, "states_at_the_fermi_level_per_eV_per_atom": 0.67, "mean_states_per_eV_per_atom_in_ranges_from_the_fermi_level": {"−1.5 to 0 eV": 0.67, "−0.3 to 0 eV": 0.72, "0 to 0.3 eV": 0.68, "0 to 1.5 eV": 1.01}, "shares_at_the_fermi_level_percent": {"Th 6d": 52, "Th 5f": 15, "Os 5d": 10, "the rest": 22}, "states_at_the_fermi_level_per_eV_per_atom_of_its_element": {"Th 6d": 0.7, "Th 5f": 0.2, "Os 5d": 0.28, "Zn 3d": 0.011}}, "ground_state": {"method": "r²SCAN", "program": "our DFT code", "energy_above_hull_meV_per_atom": 36, "magnetic_order": "none"}, "notes_on_the_results": {"notes": ["Within 1.5 eV of the Fermi level the density of states, per eV and atom and averaged over about 0.1 eV, is highest (1.33) at +0.75 eV. Within 1.5 eV of the Fermi level it is lowest (0.48) at −1.25 eV."]}, "run_times": {"this_property": ["Our DFT code, r²SCAN single point with density of states (8 atoms, 240 k-points, 1,620-point k-mesh for the density of states): 20 s on 16 vCPUs (AMD EPYC)."]}}